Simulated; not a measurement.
{"formula": "CsMoO2F3", "space_group": "Imma", "property": "orbital make-up of the electronic states", "method": {"name": "r²SCAN, with Löwdin's projections of the states", "program": "our DFT code", "known_error": "In our tests on 61 crystals, our DFT code and VASP agreed within 0.05 eV on a centre and 1 point on a share nine times in ten, but another choice of orbitals often changes a share by 10 to 60% of itself, and typically moves a centre by 0.1 eV, or by 0.3 for an early metal's d and 0.7 for a metal's p."}, "notes": ["Our DFT code projects the states on free atoms' orbitals, made orthogonal by Löwdin's method, and our own script averages over energy, so counts and shares are approximate.", "A shell's centre is the mean energy of the middle 80% of its filled states, over all its element's atoms, and its marks are the means around their 10% and 90% points. Its count includes its share of the bonds, so a formally empty shell has one too.", "What a shell has below the lowest energy that is counted, as in the 2s bands of N, O and F, is left out, so its count can be short.", "Energies are from the valence-band top, and states are counted down to −12 eV, or −17 for Cs 5p. A shell may have gaps between its marks, so its centre is a mean and needn't be a level. Weight in a distant band can pull a mark far out, and the centre too.", "The shares of the highest filled and the lowest empty state are means over any states that are degenerate with them. Those within 0.3 eV can differ, since a flatter band nearby can outweigh that state.", "The rest of the states lies in shells that aren't named, such as most elements' outer s, or in no orbital, as between the atoms. Most metals' empty p shells aren't projected on, so their neighbours' counts and shares take in part of that weight.", "The empty d shell of Cs isn't projected on, so the other atoms' shares take in part of that weight.", "These states are calculated without spin–orbit coupling, which would split Cs 5p.", "The remaining notes are on the crystal's structure and ground state.", "In a wide-gap oxide of Ti, V, Nb, Ta, Mo or W, the gap in r²SCAN is typically 0 to 15% below the measured edge of absorption, by our tests."], "structure": {"cell": {"a": 5.615, "b": 6.411, "c": 14.268}, "sites": [["Cs", "4e", 0, 0.25, 0.6299], ["Mo", "4e", 0, 0.25, 0.135], ["O", "8i", 0.2355, 0.25, 0.0605], ["F", "4c", 0.25, 0.25, 0.25], ["F", "8h", 0, 0.0394, 0.8333]], "relaxed_in": "r²SCAN", "starting_structure": "a measured one from the Crystallography Open Database"}, "values": {"filled_shells": {"Cs 5p": {"electrons_per_atom": 6.0, "centre_eV": -5.26, "lower_mark_eV": -5.7, "upper_mark_eV": -3.9}, "Mo 4d": {"electrons_per_atom": 3.3, "centre_eV": -3.87, "lower_mark_eV": -5.2, "upper_mark_eV": -1.8}, "O 2p": {"electrons_per_atom": 4.6, "centre_eV": -1.74, "lower_mark_eV": -4.0, "upper_mark_eV": -0.3}, "F 2p": {"electrons_per_atom": 5.6, "centre_eV": -2.92, "lower_mark_eV": -4.9, "upper_mark_eV": -1.4}}, "shares_within_0.3_eV_of_the_valence_band_top_percent": {"O 2p": 91, "F 2p": 7, "the rest": 2}, "shares_within_0.3_eV_of_the_conduction_band_bottom_percent": {"Mo 4d": 60, "O 2p": 23, "F 2p": 11, "the rest": 6}, "shares_of_the_highest_filled_state_percent": {"O 2p": 89, "F 2p": 9, "the rest": 1}, "shares_of_the_lowest_empty_state_percent": {"Mo 4d": 63, "O 2p": 19, "F 2p": 10, "the rest": 8}}, "ground_state": {"method": "r²SCAN", "program": "our DFT code", "energy_above_hull_meV_per_atom": 0, "magnetic_order": "none"}, "notes_on_the_results": {"notes": ["The highest energy at which Cs 5p holds most of the states is −5.16 eV, with no empty range between that and the next filled states."]}, "run_times": {"this_property": ["Our DFT code, r²SCAN single point with density of states (14 atoms, 5×5×5 k-mesh, 11×11×11 k-mesh for the density of states): 45 s on 16 vCPUs (AMD EPYC)."]}}